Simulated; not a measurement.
{"formula": "LaNiIrO6", "space_group": "P312", "property": "core-level binding energy in X-ray photoemission", "of": {"line": "Ir 4f7/2"}, "method": {"name": "r²SCAN+U (U = 2.4 eV on Ni) without the valence electrons' spin–orbit coupling, with a core electron taken out of one atom in a supercell of 72 atoms, and the valence electrons relaxed (ΔSCF)", "program": "dft", "known_error": "We have set no line with a U against a measurement. Without one, r²SCAN's own energies in crystals with a gap were usually too high, by up to 1.3 eV for a 1s line and 3.8 for others."}, "notes": ["The spins were started in the crystal's antiferromagnetic order. The calculated moment on Ir, if it is real, would split the line into a multiplet. The hole's spin is lined up with it in the cheaper way, and only that one energy is given. Whether the hole leaves its atom in the same spin state isn't checked.", "Counted from the valence band's top, an energy tells as much of that top as of the atom's charge, and a spectrum that is counted from the Fermi level would lie higher.", "The energies are the calculation's own, with no measured line to set their scale. In the supercell, the DFT code's search for a lower state of the electrons was off. Satellites, vibrations and surfaces are left out.", "The remaining notes are on the crystal's structure and ground state.", "With spin–orbit coupling a gap in r²SCAN+U is usually too narrow, so it needn't be nearer the real one than the gap without.", "The magnetic orders were compared without spin–orbit coupling, which is strong on Ir, and can change which is lowest.", "r²SCAN+U can choose the wrong magnetic order, or give one to a crystal that really has none."], "caution": "The crystal's structure or ground state is in some doubt; see the notes after the results.", "values": {"binding_energy_from_the_valence_band_top_eV": 62.71, "counted_from": "the valence band's top"}, "structure": {"cell": {"a": 5.102, "c": 5.193}, "sites": [["La", "1a", 0, 0, 0], ["Ni", "1d", "1/3", "2/3", 0.5], ["Ir", "1f", "2/3", "1/3", 0.5], ["O", "6l", 0.3718, 0.0044, 0.7056]], "relaxed_in": "r²SCAN+U (U = 2.4 eV on Ni)", "starting_structure": "a calculated one from the Alexandria database"}, "ground_state": {"method": "r²SCAN+U", "program": "dft", "energy_above_hull_meV_per_atom": 42, "magnetic_order": "antiferromagnetic", "kind_of_order_is_decided_in_this_method": false}, "notes_on_the_results": {"notes": ["The hole leaves the supercell charged. The DFT code adds 0.17 eV for its periodic images, with the electrons' permittivity of 8.7 to 15.4 that it gives in PBEsol+U.", "The remaining notes are on the crystal's structure and ground state.", "The magnetic order is undecided, since the states that were compared may fill their orbitals differently.", "In its magnetic order, a distortion strains the crystal by up to 1.6% and shifts atoms by up to 0.06 Å, which is averaged out in the structure that is given.", "The crystal has moments on Ir, which has no U, and in our tests on such compounds the gap in r²SCAN+U was typically a third of HSE06's."]}, "run_times": {"this_property": ["r²SCAN+U single point (18 atoms, 32 k-points, spin-polarised): 15 s on 4 vCPUs (AMD EPYC).", "PBEsol+U DFPT permittivity and Born charges with their ground state (18 atoms, 150 k-points, further k-points of its own for the field's response, spin-polarised): 2.0 min on 16 vCPUs (AMD EPYC).", "pydefect, image-charge correction: 2 s on 4 vCPUs (AMD EPYC).", "r²SCAN+U ΔSCF core-level binding energy from a ground state and a core-hole run (72 atoms, 8 k-points, spin-polarised): 4.7 min on 16 vCPUs (AMD EPYC).", "r²SCAN single point (18 atoms, 32 k-points, spin-polarised): 56 s on 4 vCPUs (AMD EPYC).", "r²SCAN ΔSCF core-level binding energy from a ground state and a core-hole run, with its SCF unconverged (72 atoms, 8 k-points, spin-polarised): 17 min on 16 vCPUs (AMD EPYC).", "Together these used 6.5 vCPU-hours."]}}